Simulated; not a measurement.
{"formula": "ScMgZn10", "space_group": "Pmmm", "property": "plasma frequency and Fermi velocity", "method": {"name": "r²SCAN", "program": "The DFT code and BoltzTraP2 26.3.1", "known_error": "In our tests on 28 metals, its plasma frequencies missed the measured ones by 13% in the median and were mostly too high, most of all in the magnets Fe and FeSn, at 1.7 and 2.6 times the measured."}, "notes": ["BoltzTraP2 interpolated the bands from 1287 irreducible k-points. The sums over the Fermi surface are at 300 K, without spin–orbit coupling. The plasma frequency is Drude's, unscreened. All electrons are taken to have one mean free path λ, which isn't calculated. Correlations that make electrons heavier are left out."], "values": {"plasma_frequency_eV": 4.94, "rms_fermi_velocity_1e5_m_per_s": 7.14, "resistivity_times_mean_free_path_1e-16_ohm_m2": 15.5, "lowest_plasma_frequency_eV": 4.29, "highest_plasma_frequency_eV": 5.89, "resistivity_times_mean_free_path_along_best_axis_1e-16_ohm_m2": 11.9, "resistivity_times_mean_free_path_along_worst_axis_1e-16_ohm_m2": 20.1}, "structure": {"cell": {"a": 4.173, "b": 5.079, "c": 8.906}, "sites": [["Sc", "1a", 0, 0, 0], ["Mg", "1g", 0, 0.5, 0.5], ["Zn", "1d", 0.5, 0, 0.5], ["Zn", "1f", 0.5, 0.5, 0], ["Zn", "2q", 0, 0, 0.3373], ["Zn", "2r", 0, 0.5, 0.1736], ["Zn", "4v", 0.5, 0.2433, 0.2409]], "relaxed_in": "r²SCAN", "starting_structure": "a calculated one from the Alexandria database"}, "ground_state": {"method": "r²SCAN", "program": "dft", "energy_above_hull_meV_per_atom": 49, "magnetic_order": "none"}, "notes_on_the_results": {"notes": ["The plasma frequency is 5.89 eV along a, 4.50 along b and 4.29 along c, with a root mean square of 4.94. On their own k-mesh, these sums have 0.29 states per eV and atom at the Fermi level.", "The resistivity times λ is 11.9 × 10⁻¹⁶ Ω m² along a, 17.0 along b and 20.1 along c, with a harmonic mean of 15.5."]}, "run_times": {"this_property": ["r²SCAN single point with band energies, 7 runs (12 atoms, 252 k-points): from 10 s (bands at 80 k-points) to 33 s (bands at 1,287 k-points) on 16 vCPUs (AMD EPYC), summing to 2.3 min.", "BoltzTraP2, band interpolation and Boltzmann transport, 4 runs (12 atoms): from 9 s (7 bands, 476 irreducible k-points) to 16 s (7 bands, 1,287 irreducible k-points) on 4 vCPUs (AMD EPYC), summing to 47 s.", "Together these used 40 vCPU-minutes."]}}